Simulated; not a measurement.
{"formula": "TbRhO3", "space_group": "Pnma", "property": "electronic permittivity and Born charges", "method": {"name": "HSE06 perturbation theory, with the ions held, on the structure from r²SCAN", "program": "our DFT code", "known_error": "In our tests of HSE06 on 19 crystals without moments, the electronic permittivity was typically 2% from the measured one, and at worst 35% too low, but no tested crystal had 4f in the core."}, "notes": ["The indices and the reflectance, at normal incidence, hold well below the gap and above the vibrations, and the polarisability is by Clausius and Mossotti's relation. A single permittivity is a mean over directions, and the single index and the reflectance follow from the mean electronic permittivity. The principal indices are listed lowest first, and the birefringence is their spread.", "Tensors have x along a and y in the plane of a and b, and a Born tensor is that of the atom at its site's listed position, with a row for each direction of the field. An element's sites are numbered in the structure's order.", "The structure's stability wasn't tested in HSE06.", "The remaining notes are on the crystal's structure and ground state.", "Tb is calculated as trivalent, with its 4f electrons held in the core, so their moment and levels are left out. Its PAW file is pslibrary's, regenerated with an added f projector that was set by agreement with VASP.", "Tb's filled 4f level can really lie above the anions' bands, and narrow the gap greatly.", "In our tests on compounds of Rh, Ir, Pd, Pt or Au with oxygen or a halogen, the gap in r²SCAN was typically 30 to 50% narrower than HSE06's, which may itself be too wide."], "caution": "Some of these results are doubtful; see the notes after them.", "values": {"electronic_permittivity": 6.2, "refractive_index": 2.49, "principal_refractive_indices": [2.451, 2.463, 2.552], "birefringence": 0.1, "reflectance_below_the_gap": 0.182, "electronic_polarisability_Å3_per_formula_unit": 8.68, "electronic_permittivity_tensor": [[6.51, 0, 0], [0, 6.01, 0], [0, 0, 6.07]], "born_charges_e": [{"site": "Tb", "mean": 4.06, "tensor": [[4.2, 0, 0.19], [0, 3.86, 0], [0.24, 0, 4.13]]}, {"site": "Rh", "mean": 2.39, "tensor": [[2.7, -0.25, -0.54], [-0.53, 2.4, -0.77], [0.38, 0.37, 2.06]]}, {"site": "O1", "mean": -2.11, "tensor": [[-1.45, 0, -0.5], [0, -3.22, 0], [-0.51, 0, -1.67]]}, {"site": "O2", "mean": -2.17, "tensor": [[-2.73, 0.14, 0.85], [0.06, -1.52, -0.1], [0.94, -0.22, -2.26]]}]}, "structure": {"cell": {"a": 5.774, "b": 7.596, "c": 5.228}, "sites": [["Tb", "4c", 0.0844, 0.25, 0.4696], ["Rh", "4a", 0, 0, 0], ["O", "4c", 0.4519, 0.25, 0.6298], ["O", "8d", 0.191, 0.5599, 0.6772]], "relaxed_in": "r²SCAN", "starting_structure": "a measured one from the Crystallography Open Database"}, "ground_state": {"method": "r²SCAN", "program": "our DFT code", "energy_above_hull_meV_per_atom": 0, "magnetic_order_without_4f_moments": "none"}, "notes_on_the_results": {"notes": ["Where the gap without exact exchange is narrow or closed, as it is here, HSE06's electronic permittivity can be far off."]}, "run_times": {"this_property": ["Our DFT code, HSE06 single point (20 atoms, 36 k-points): 1.9 min on 16 vCPUs (Intel Xeon).", "Our DFT code, HSE06 DFPT permittivity and Born charges with their ground state (20 atoms, 36 k-points): 16 min on 16 vCPUs (AMD EPYC).", "Together these used 4.7 vCPU-hours."]}}